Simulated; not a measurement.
{"formula": "Ba2Ag3InSb4", "space_group": "P-4m2", "property": "orbital make-up of the electronic states", "method": {"name": "r²SCAN+rVV10, with Löwdin's projections of the states", "program": "our DFT code", "known_error": "In our tests on 61 crystals, our DFT code and VASP agreed within 0.05 eV on a centre and 1 point on a share nine times in ten, but another choice of orbitals often changes a share by 10 to 60% of itself, and typically moves a centre by 0.1 eV, or by 0.3 for an early metal's d and 0.7 for a metal's p."}, "notes": ["Our DFT code projects the states on free atoms' orbitals, made orthogonal by Löwdin's method, and our own script averages over energy, so counts and shares are approximate.", "A shell's centre is the mean energy of the middle 80% of its filled states, over all its element's atoms, and its marks are the means around their 10% and 90% points. Its count includes its share of the bonds, so a formally empty shell has one too.", "Energies are from the Fermi level, and states are counted down to −12 eV, or −17 for Ba 5p, In 5s, In 5p, Sb 5s and Sb 5p. A shell may have gaps between its marks, so its centre is a mean and needn't be a level. Weight in a distant band can pull a mark far out, and the centre too.", "Densities of states are of both spins, and are converged to about 5%, except beside narrow peaks and in dips. Those at the Fermi level are averaged over about 0.1 eV, so beside a steep edge they take in its tail.", "The rest of the states lies in shells that aren't named, such as most elements' outer s, or in no orbital, as between the atoms. Most metals' empty p shells aren't projected on, so their neighbours' counts and shares take in part of that weight.", "The empty d shell of Ba is projected on for the shares, and not for the counts.", "The d shell of Ba is wide enough to take in part of the neighbours' states, so its weight at the Fermi level can be too high.", "These states are calculated without spin–orbit coupling, which would split Ba 5p, In 5p and Sb 5p."], "values": {"filled_shells": {"Ba 5p": {"electrons_per_atom": 6.0, "centre_eV": -14.31, "lower_mark_eV": -14.4, "upper_mark_eV": -14.0}, "Ag 4d": {"electrons_per_atom": 9.8, "centre_eV": -5.17, "lower_mark_eV": -5.8, "upper_mark_eV": -4.0}, "In 5s": {"electrons_per_atom": 1.4, "centre_eV": -5.8, "lower_mark_eV": -10.5, "upper_mark_eV": -0.9}, "In 5p": {"electrons_per_atom": 2.1, "centre_eV": null, "lower_mark_eV": null, "upper_mark_eV": -1.3}, "Sb 5s": {"electrons_per_atom": 1.7, "centre_eV": -9.55, "lower_mark_eV": -10.8, "upper_mark_eV": -4.2}, "Sb 5p": {"electrons_per_atom": 4.0, "centre_eV": -2.96, "lower_mark_eV": -6.0, "upper_mark_eV": -0.8}}, "states_at_the_fermi_level_per_eV_per_atom": 0.22, "mean_states_per_eV_per_atom_in_ranges_from_the_fermi_level": {"−1.5 to 0 eV": 0.36, "−0.3 to 0 eV": 0.24, "0 to 0.3 eV": 0.22, "0 to 1.5 eV": 0.35}, "shares_at_the_fermi_level_percent": {"Sb 5p": 48, "Ba 5d": 12, "In 5s": 10, "In 5p": 8, "Sb 5s": 7, "Ag 4d": 5, "the rest": 10}, "states_at_the_fermi_level_per_eV_per_atom_of_its_element": {"Ba 5d": 0.13, "Ag 4d": 0.035, "In 5s": 0.23, "In 5p": 0.18, "Sb 5s": 0.039, "Sb 5p": 0.27}}, "structure": {"cell": {"a": 4.99, "c": 11.286}, "sites": [["Ba", "2g", 0, 0.5, 0.2589], ["Ag", "1a", 0, 0, 0], ["Ag", "2g", 0, 0.5, 0.6218], ["In", "1b", 0.5, 0.5, 0], ["Sb", "1c", 0.5, 0.5, 0.5], ["Sb", "1d", 0, 0, 0.5], ["Sb", "2g", 0, 0.5, 0.8645]], "relaxed_in": "r²SCAN+rVV10", "starting_structure": "a calculated one from the Alexandria database"}, "ground_state": {"method": "r²SCAN+rVV10", "program": "our DFT code", "energy_above_hull_meV_per_atom": 44, "magnetic_order": "none"}, "notes_on_the_results": {"notes": ["Part of In 5p lies far down, among the s bands, which pull its lower mark down to −10.3 eV, and can pull its centre too, which comes out at −4.57 eV, so neither is given as a value.", "Within 1.5 eV of the Fermi level the density of states, per eV and atom and averaged over about 0.1 eV, is highest (0.78) at +1.40 eV. Within 1.5 eV of the Fermi level it is lowest (0.19) at +0.55 eV."]}, "run_times": {"this_property": ["Our DFT code, r²SCAN+rVV10 single point with density of states, 2 runs (10 atoms, 196 k-points, 1,014-point k-mesh for the density of states): 43 to 67 s each on 16 vCPUs (AMD EPYC).", "Of these, the runs added for the analysis of the shells (methods run: r²SCAN+rVV10) used 18 vCPU-minutes.", "Of these, the runs added for the analysis of the Fermi level (methods run: r²SCAN+rVV10) used 11 vCPU-minutes.", "A calculation may also rest on runs that weren't added for it."]}}